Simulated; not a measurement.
{"formula": "Na2MnCr2Se6", "space_group": "C2/m", "property": "phonon spectrum", "method": {"name": "harmonic phonons by finite displacements in r²SCAN", "program": "The DFT code for the forces and phonopy 4.13 for the dynamical matrices, with our own scripts for the force constants, their interpolation and the sums", "known_error": "In our tests of r²SCAN on magnetic insulators, mostly with a U, the highest optical frequency at Γ, without any longitudinal shift, was typically 1% from the measured one and at worst 35% (17 crystals), and the entropy, which lacks the spins' part, up to 22% too low (4). Those tests had phonopy's usual interpolation, and not this one, which hasn't been tested against measurement. It's least sure for the softest sound waves, which it can make too stiff or too soft, and so for the displacements, above all in layers, chains or molecules."}, "notes": ["The force constants are from frozen waves at 6 distinct wavevectors, on a superlattice that is at least 12 Å across.", "The sums over the modes are given whether or not the crystal survives to each temperature, and leave out anharmonicity, thermal expansion and the spins' part.", "An instability between the calculated wavevectors could be missed, as could a weak one to a uniform strain.", "The Debye temperature is that of a Debye spectrum with the same mean frequency, and can lie far from the usual one, which rests on the sound waves.", "Wavevectors q are in the reciprocal axes of the conventional cell. After ≡ comes the shortest equivalent one.", "The remaining notes are on the crystal's structure and ground state.", "r²SCAN can choose the wrong magnetic order, or give one to a crystal that really has none."], "caution": "Some of these results are doubtful; see the notes after them.", "structure": {"cell": {"a": 6.389, "b": 11.05, "c": 7.239, "beta": 106.98}, "sites": [["Na", "4g", 0, 0.1656, 0], ["Mn", "2c", 0, 0, 0.5], ["Cr", "4h", 0, 0.3323, 0.5], ["Se", "4i", 0.2633, 0, 0.3011], ["Se", "8j", 0.2307, 0.1645, 0.6985]], "relaxed_in": "r²SCAN", "starting_structure": "a calculated one, made by putting other elements into a structure from the Materials Project or the Crystallography Open Database and relaxing it with the learned potential PET-OMat"}, "values": {"has_imaginary_modes": false, "highest_frequency_cm-1": 290, "optical_frequencies_at_gamma_cm-1": [97, 105, 109, 118, 123, 126, 131, 138, 141, 143, 145, 146, 148, 156, 161, 163, 172, 177, 180, 184, 186, 222, 230, 238, 239, 250, 250, 254, 256, 286], "frequencies_at_zone_boundary_cm-1": {"q = (0, 0, 1/2)": [31, 32, 55, 92, 103, 110, 110, 124, 124, 132, 137, 141, 145, 146, 150, 154, 157, 158, 160, 164, 172, 178, 185, 222, 223, 230, 238, 239, 250, 251, 254, 256, 290], "q = (1, 0, 0) ≡ (0, 1, 0)": [52, 64, 85, 90, 95, 95, 110, 115, 119, 126, 132, 133, 142, 145, 146, 147, 153, 157, 167, 172, 176, 181, 182, 189, 228, 228, 236, 238, 249, 258, 269, 271, 284], "q = (1/2, 1/2, 0)": [55, 66, 83, 90, 101, 108, 110, 111, 117, 119, 131, 133, 143, 143, 147, 148, 156, 158, 161, 167, 174, 176, 190, 196, 227, 228, 236, 237, 249, 258, 268, 270, 281], "q = (1/2, 1/2, 1/2)": [57, 64, 86, 88, 93, 95, 100, 110, 114, 130, 134, 134, 142, 147, 148, 154, 156, 159, 167, 174, 174, 177, 180, 187, 228, 229, 236, 237, 250, 259, 265, 267, 284], "q = (1, 0, 1/2) ≡ (0, 1, 1/2)": [61, 62, 88, 92, 96, 106, 107, 109, 112, 112, 129, 140, 143, 146, 150, 152, 152, 166, 166, 167, 172, 175, 186, 196, 227, 228, 235, 238, 252, 260, 263, 266, 280]}, "dispersion_cm-1": {"(ζ, 0, 0)": {"ζ = 0": [0, 0, 0, 97, 105, 109, 118, 123, 125, 131, 138, 141, 143, 145, 146, 148, 156, 161, 163, 172, 177, 180, 184, 186, 222, 230, 238, 239, 250, 250, 254, 257, 286], "ζ = 1/2*": [61, 76, 78, 85, 98, 98, 109, 112, 121, 123, 127, 131, 143, 147, 151, 155, 155, 159, 164, 164, 169, 178, 192, 193, 228, 233, 236, 238, 243, 249, 272, 275, 279], "ζ = 1": [52, 64, 85, 90, 95, 95, 110, 115, 119, 126, 132, 133, 142, 145, 146, 147, 153, 157, 167, 172, 176, 181, 182, 189, 228, 228, 236, 238, 249, 258, 269, 271, 284]}, "(0, ζ, 0)": {"ζ = 0": [0, 0, 0, 97, 105, 109, 118, 123, 125, 131, 138, 141, 143, 145, 146, 148, 156, 161, 163, 172, 177, 180, 184, 186, 222, 230, 238, 239, 250, 250, 254, 257, 286], "ζ = 1/2*": [28, 47, 67, 83, 99, 108, 117, 119, 120, 127, 130, 138, 143, 146, 148, 152, 158, 160, 163, 172, 176, 179, 182, 183, 228, 232, 237, 240, 245, 254, 267, 271, 275], "ζ = 1": [52, 64, 85, 90, 95, 95, 110, 115, 119, 126, 132, 133, 142, 145, 146, 147, 153, 157, 167, 172, 176, 181, 182, 189, 228, 228, 236, 238, 249, 258, 269, 271, 284]}, "(0, 0, ζ)": {"ζ = 0": [0, 0, 0, 97, 105, 109, 118, 123, 125, 131, 138, 141, 143, 145, 146, 148, 156, 161, 163, 172, 177, 180, 184, 186, 222, 230, 238, 239, 250, 250, 254, 257, 286], "ζ = 1/4*": [21, 22, 39, 95, 104, 109, 114, 124, 125, 131, 138, 139, 143, 148, 150, 151, 154, 159, 161, 170, 175, 176, 184, 207, 223, 230, 238, 239, 250, 251, 254, 256, 288], "ζ = 1/2": [31, 32, 55, 92, 103, 110, 110, 124, 124, 132, 137, 141, 145, 146, 150, 154, 157, 158, 160, 164, 172, 178, 185, 222, 223, 230, 238, 239, 250, 251, 254, 256, 290]}}, "density_of_states": {"bin_width_cm-1": 20, "percent_of_modes": [0, 1, 3, 4, 7, 9, 11, 17, 14, 6, 0, 11, 7, 8, 1]}, "mean_frequency_cm-1": 164, "mean_frequency_by_element_cm-1": {"Na": 141, "Mn": 215, "Cr": 220, "Se": 145}, "debye_temperature_of_the_mean_frequency_K": 315, "widest_gap_cm-1": 0, "zero_point_energy_meV_per_atom": 30.5, "vibrational_free_energy_meV_per_atom": {"50 K": 30, "100 K": 26, "200 K": 7, "298 K": -22, "600 K": -157, "1000 K": -395}, "vibrational_entropy_J_per_K_mol_atoms": {"50 K": 3.2, "100 K": 11.1, "200 K": 24.5, "298 K": 33.7, "600 K": 50.6, "1000 K": 63.2}, "isochoric_heat_capacity_J_per_K_mol_atoms": {"50 K": 6.9, "100 K": 16.0, "200 K": 22.0, "298 K": 23.5, "600 K": 24.6, "1000 K": 24.8}, "isochoric_specific_heat_at_298_K_J_per_g_K": 0.381, "mean_on_site_force_constant_N_per_m": {"Na": 28, "Mn": 165, "Cr": 161, "Se": 110}, "rms_displacement_along_one_axis_at_298_K_Å": {"Na": 0.146, "Mn": 0.088, "Cr": 0.089, "Se": 0.094}, "rms_displacement_along_one_axis_at_0_K_Å": {"Na": 0.075, "Mn": 0.042, "Cr": 0.043, "Se": 0.042}, "rms_displacement_by_axis_at_298_K_Å": {"Na": {"a": 0.154, "b": 0.156, "c": 0.127}, "Mn": {"a": 0.082, "b": 0.081, "c": 0.099}, "Cr": {"a": 0.08, "b": 0.081, "c": 0.101}, "Se": {"a": 0.09, "b": 0.091, "c": 0.1}}}, "ground_state": {"method": "r²SCAN", "program": "dft", "energy_above_hull_meV_per_atom": 3, "magnetic_order": "ferromagnetic", "kind_of_order_is_decided_in_this_method": false}, "notes_on_the_results": {"notes": ["For the interpolation, each force constant is shared among its pair's periodic images, with weights that fall as the seventh power of their distance, and the shares are then adjusted to meet Born and Huang's conditions of rotational invariance and zero stress. That leaves the modes at the superlattice's own wavevectors as they were calculated.", "No Born charges could be had, so the LO–TO splitting is left out near Γ, and the top of each band of modes may be too low. So may the highest frequency, and any gap between the bands may be too wide or not be real.", "The zone's boundary is listed only where a wave doubles the cell. The softest mode there has 74% of its kinetic energy on Se and 18% on Cr, and moves the atoms mostly along b.", "The spectrum has no gap wider than 6 cm⁻¹.", "The forces are those of its calculated ferromagnetic order at 0 K.", "The dispersion's lines are in the reciprocal axes of the conventional cell, and run from Γ up to the wave that doubles the primitive cell. A point with * is interpolated, which is least sure for the lowest branches, and can make a real mode imaginary, or an imaginary one real. Without the LO–TO splitting, its longitudinal modes may be too low at ζ = 0, and any interpolated point is less sure.", "The remaining notes are on the crystal's structure and ground state.", "The magnetic order is undecided, since the lowest states are too close to rank with confidence.", "The gap depends on the order: in r²SCAN and on the same k-points, another state, with opposed spins and no net moment, has a gap that is 0.14 eV wider.", "Calculated moments can open a gap as narrow as this crystal's in one that is really a metal, as r²SCAN's do in TaSe₂, though a real gap may also be wider."]}, "run_times": {"this_property": ["r²SCAN single point, 90 runs (spin-polarised): from 29 s (11 atoms, 240 k-points) to 10 min (22 atoms, 120 k-points) on 16 vCPUs, summing to 3.6 h.", "PBEsol+U single point, 12 runs (11 atoms, spin-polarised): from 12 s (3×3×3 k-mesh, light settings) to 48 s (36 k-points) on 4 vCPUs (Intel Xeon), summing to 5.0 min.", "PBEsol+U single point (11 atoms, 384 k-points, spin-polarised): 33 s on 16 vCPUs (Intel Xeon).", "PBEsol+U search for the lowest filling of the orbitals, 2 runs (11 atoms, 12 k-points, spin-polarised, light settings): 19 to 24 s each on 4 vCPUs (Intel Xeon).", "PBEsol+U relaxation (11 atoms, 180 k-points, spin-polarised, 6 steps): 49 s on 16 vCPUs (Intel Xeon).", "PBEsol+U single point with band energies, 2 runs (11 atoms, 384 k-points, spin-polarised): 50 s (bands at 272 k-points) and 1.8 min (bands at 62 k-points) on 16 vCPUs (Intel Xeon).", "phonopy, phonon spectrum and thermal properties from given force constants (11 atoms): 2 s on 4 vCPUs (AMD EPYC).", "phonopy, phonon spectrum and thermal properties from given force constants (11 atoms): 1 s on 1 vCPU (Intel Xeon).", "phonopy, phonon density of states from given force constants (11 atoms): 1 s on 1 vCPU (Intel Xeon).", "phonopy, phonon dispersion from given force constants (11 atoms): 1 s on 1 vCPU (Intel Xeon).", "Together these used 60 vCPU-hours."]}}